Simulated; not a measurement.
{"property": "formation energy and charge levels of a defect in a 2D semiconductor or insulator", "host": "monolayer WS₂ (2H)", "formula": "WS2", "defect": "Al on a site of W beside a vacancy on a site of S", "symbol": "Al_W–v_S", "series": ["Atoms on a site of W, beside a vacancy on a site of S, in monolayer WS₂, with what is put in changing", "Monolayers with Al on the site of a cation beside a vacancy on the site of an anion, with the host changing"], "method": "Plane-wave PAW DFT in our DFT code, on a free-standing monolayer that repeats only in its plane, with no symmetry and no vibrations. r²SCAN+rVV10 made 77 rough relaxations in a cell of 48 sites at one k-point, from different sites, remade bonds, random moves and net spins, and from the lowest neutral shapes among 120 relaxations in the learned potential PET-MAD and in another. r²SCAN+rVV10 relaxed the lowest few at each charge in the main cell of 108 sites at Γ, and HSE06, which has no dispersion here, relaxed the lowest few of those, and each charge's shape at the next. r²SCAN+rVV10 also tried HSE06's lowest. rev-vdW-DF2 relaxed only r²SCAN+rVV10's lowest, or failing that HSE06's. Each of these three functionals has its own lattice, which is held. Forces were brought under 0.025 eV/Å. The charges from −2 to +2 were tried. The screened hybrid is a single point on HSE06's structure. It is r²SCAN with a share of exact exchange that follows the sheet's calculated screening, from 7% at short range to 100% at long range. Spin–orbit coupling is only in the values that name it, which are single points with any moment along the normal. Each listed charge's lowest state in the main cell was tested by our DFT code's search for lower electronic states. A charged cell is corrected to a lone defect by our own form of the dielectric-slab correction (after Komsa and others, Phys. Rev. X 4, 031044), with r²SCAN+rVV10's static polarisabilities and the far atoms' potentials. The large cell has 243 sites.", "lab_check_and_known_error": "This kind missed its lab check for levels, sites and ionisation energies, and passed it for the type of doping. The levels were measured by tunnelling in Mo and W dichalcogenides on substrates, while these sheets are free, and are themselves uncertain by 0.1 to 0.35 eV. With spin–orbit shifts added, HSE06's one-electron levels missed 21 measured depths by 0.30 eV on average (14% of the gap, against a mark of 10%), mostly by being shallower, and ordered 87% of clearly different pairs rightly. Its charge transition levels missed 12 by 0.29 eV (15%), the screened hybrid's by 0.27 (14%), and both ordered only 55% rightly. HSE06 had the measured type of doping in 24 of 26 cases, and the site, shape or spin in 10 of 14, some of them measured on thicker crystals, and two hosts' ionisation energies missed by 3% on average. Before doubtful measurements were set aside those were 25 of 29, 10 of 15 and, for three hosts, 6%. No formation energy was checked against a measurement. In r²SCAN+rVV10, and mostly in Mo and W dichalcogenides, a cell about twice as large moved formation energies and levels by 0.02 eV on average (under 1% of the mean energy or gap), though a shallow carrier's can move by 0.2. In that functional VASP repeated 49 formation energies to 0.02 eV on average (0.7% of their mean size), and 99 levels to under 0.01 eV (0.3% of the gap). In 59 cases from across this kind, a search with three times the starts found an HSE06 state that was over 0.1 eV lower (4% of a typical gap) at 10 of 195 charges, by up to 0.85 eV, though at none in a Mo or W dichalcogenide.", "definitions": "A defect counts as named while its guests stay near their sites and no other atom leaves its own by most of a bond. Other defects of the same atoms, such as swaps, weren't searched in full. Charge transition levels are thermodynamic, between the lowest shapes and spins found at each charge, and include the weakly screened energy of charging a sheet in vacuum. Of the band gaps, only the screened hybrid's and G₀W₀'s have that energy too, so a level just beyond another method's edge (a negative depth) can be inside a free sheet's gap. The screened hybrid's depths can be a few tenths of an eV too large, as its gap is mostly wider than G₀W₀'s and lacks spin–orbit coupling. A substrate or a dielectric would narrow the gap, and make donors and acceptors shallower. A carrier spreads over the cell if its mean weight on the outer half of the atoms is over 60% of that on all. A charge that is only such a carrier isn't counted, and a method that doesn't hold a charge has no value for its levels. A defect that is positive at mid-gap acts as a donor, and one that is negative as an acceptor, while a neutral one may still be a deep trap. There two charges are given where a level lies within 0.1 eV, and a neutral defect's spread carrier counts as given up. The screening length is 2π times the in-plane polarisability. One-electron levels are Kohn–Sham eigenvalues above that method's valence band, aligned by the far atoms with no charge correction. They're among the ten bands on either side of the last filled one, less those that spread over the cell. Without spin or spin–orbit coupling each holds two electrons. HSE06's solid reservoirs have r²SCAN+rVV10's cells, which are scaled to its own minimum unless they hold layers, chains or molecules. In a limit that is rich in one of the host's elements, the monolayer sets the other's, and no further compound is considered. A method in which the monolayer is unstable against its elements has no such limits. Heights count from the bent sheet, and nearest atoms are in Å from the defect's middle, with z along the normal. Moments are Hirshfeld's. A small v is a vacancy.", "notes": ["Al_W–v_S(+1) has opposed moments in HSE06, which favours them, so it may be a broken-symmetry stand-in for the true spin state. Its largest moment is 0.4 μB there, and 0.0 in r²SCAN+rVV10.", "In r²SCAN+rVV10 the level to the charge +2 lies well inside the valence band, and isn't listed.", "In the screened hybrid the charge -2 is stable over less than 0.15 eV, which is within the method's error."], "host_values": {"lattice_constants_Å": {"HSE06": [3.159], "r²SCAN+rVV10": [3.17], "rev-vdW-DF2": [3.173]}, "bonds_in_HSE06_Å": {"W–S": [2.4]}, "band_gap_eV": {"HSE06": 2.36, "screened hybrid": 2.93, "r²SCAN+rVV10": 1.97, "rev-vdW-DF2": 1.86, "r²SCAN+rVV10 with spin–orbit coupling": 1.71, "G₀W₀ from r²SCAN, on HSE06's structure": 2.7}, "valence_band_from_the_vacuum_eV": {"HSE06": -6.11, "screened hybrid": -6.43, "r²SCAN+rVV10": -5.95, "rev-vdW-DF2": -5.93, "r²SCAN+rVV10 with spin–orbit coupling": -5.72}, "static_screening_length_in_r²SCAN+rVV10_Å": 37.7, "formation_energy_eV_per_formula_unit": {"HSE06": -2.74, "r²SCAN+rVV10": -2.55, "rev-vdW-DF2": -2.49}}, "formation_energy_when_neutral_eV": {"from fcc Al, bcc W and α-S": {"HSE06": 5.11, "r²SCAN+rVV10": 4.87, "rev-vdW-DF2": 4.86, "r²SCAN+rVV10 in the large cell": 4.89}, "on the two limits": "They are lower bounds, since a guest's own compounds with the host's elements may form first, which can raise them by several eV.", "W-rich, with Al from fcc Al": {"HSE06": 3.74, "r²SCAN+rVV10": 3.59, "rev-vdW-DF2": 3.61}, "S-rich, with Al from fcc Al": {"HSE06": 2.36, "r²SCAN+rVV10": 2.32, "rev-vdW-DF2": 2.37}}, "energy_to_part_it_into_its_two_neutral_defects_eV": {"HSE06": 1.22, "r²SCAN+rVV10": 1.22, "rev-vdW-DF2": 1.19}, "charge_with_the_Fermi_level_at_mid_gap": {"HSE06": "0 or -1", "screened hybrid": "0 or -1", "r²SCAN+rVV10": "0 or -1", "rev-vdW-DF2": "0 or -1"}, "charges_stable_within_the_gap": {"HSE06": [1, 0, -1], "screened hybrid": [1, 0, -1, -2]}, "charge_transition_levels": [{"transition": "(+1/0)", "from_the_vacuum_eV": {"HSE06": -5.95, "screened hybrid": -5.97, "r²SCAN+rVV10": -5.92, "rev-vdW-DF2": -5.91, "r²SCAN+rVV10 with spin–orbit coupling": -5.85, "r²SCAN+rVV10 in the large cell": -5.95}, "above_the_valence_band_eV": {"HSE06": 0.16, "screened hybrid": 0.46, "r²SCAN+rVV10": 0.04, "rev-vdW-DF2": 0.02, "r²SCAN+rVV10 with spin–orbit coupling": -0.13, "r²SCAN+rVV10 in the large cell": 0.0}, "below_the_conduction_band_eV": {"HSE06": 2.2, "screened hybrid": 2.47, "r²SCAN+rVV10": 1.94, "rev-vdW-DF2": 1.85, "r²SCAN+rVV10 with spin–orbit coupling": 1.84, "r²SCAN+rVV10 in the large cell": 1.97}}, {"transition": "(0/-1)", "from_the_vacuum_eV": {"HSE06": -4.93, "screened hybrid": -4.92, "r²SCAN+rVV10": -4.91, "rev-vdW-DF2": -4.97, "r²SCAN+rVV10 with spin–orbit coupling": -4.88, "r²SCAN+rVV10 in the large cell": -4.93}, "above_the_valence_band_eV": {"HSE06": 1.18, "screened hybrid": 1.51, "r²SCAN+rVV10": 1.05, "rev-vdW-DF2": 0.96, "r²SCAN+rVV10 with spin–orbit coupling": 0.84, "r²SCAN+rVV10 in the large cell": 1.02}, "below_the_conduction_band_eV": {"HSE06": 1.18, "screened hybrid": 1.42, "r²SCAN+rVV10": 0.93, "rev-vdW-DF2": 0.91, "r²SCAN+rVV10 with spin–orbit coupling": 0.87, "r²SCAN+rVV10 in the large cell": 0.95}}, {"transition": "(-1/-2)", "from_the_vacuum_eV": {"HSE06": -3.61, "screened hybrid": -3.65, "r²SCAN+rVV10": -3.64, "rev-vdW-DF2": -3.7, "r²SCAN+rVV10 with spin–orbit coupling": -3.63, "r²SCAN+rVV10 in the large cell": -3.65}, "above_the_valence_band_eV": {"HSE06": 2.5, "screened hybrid": 2.78, "r²SCAN+rVV10": 2.31, "rev-vdW-DF2": 2.23, "r²SCAN+rVV10 with spin–orbit coupling": 2.09, "r²SCAN+rVV10 in the large cell": 2.3}, "below_the_conduction_band_eV": {"HSE06": -0.14, "screened hybrid": 0.15, "r²SCAN+rVV10": -0.34, "rev-vdW-DF2": -0.36, "r²SCAN+rVV10 with spin–orbit coupling": -0.38, "r²SCAN+rVV10 in the large cell": -0.33}}], "agreement_of_the_methods": "HSE06, r²SCAN+rVV10 and rev-vdW-DF2 agree on the sign of the formation energy from the elements, and span 0.25 eV, or 5% of the largest. HSE06, screened hybrid, r²SCAN+rVV10 and rev-vdW-DF2 agree on its charge at mid-gap, though a level lies close to there. From the vacuum, the 4 functionals' (+1/0) levels span 0.06 eV, or 3% of HSE06's gap. From the vacuum, the 4 functionals' (0/-1) levels span 0.06 eV, or 3% of HSE06's gap. From the vacuum, the 4 functionals' (-1/-2) levels span 0.09 eV, or 4% of HSE06's gap.", "states": [{"charge": 1, "method": "HSE06", "net_spin_μB": 0, "structure": "One Al lies 0.24 Å along the normal and 0.51 Å sideways from a site of W, with 5 S at 2.28 (×2), 2.33 (×2) and 2.37 Å and 4 W at 2.79 (×2) and 3.26 (×2) Å. A site of S is empty, and around it W–W is 3.18 Å, against 3.16 Å in the perfect sheet. The two sites are 2.40 Å apart.", "largest_moments_μB": ["W 0.39", "W -0.39", "W -0.08", "W 0.08"], "Bader_charges_e": ["Al +2.34"], "one_electron_levels_in_the_gap_eV": {"HSE06": ["0.80: up, empty, 62% on W, 36% on S", "1.21: up, empty, 61% on W, 35% on S", "1.88: up, empty, 68% on W, 31% on S", "2.29: up, empty, 68% on W, 31% on S", "0.80: down, empty, 62% on W, 36% on S", "1.21: down, empty, 61% on W, 35% on S", "1.88: down, empty, 68% on W, 31% on S", "2.29: down, empty, 68% on W, 31% on S"], "r²SCAN+rVV10 with spin–orbit coupling": ["0.30 (×2): empty", "0.67 (×2): empty", "1.29 (×2): empty", "1.67 (×2): empty", "1.70 (×2): empty"]}, "charge_correction_eV": 0.77, "nearest_atoms": ["Al 0.00 -1.17 -0.31", "S 0.00 1.02 -1.23", "S 1.56 -1.50 1.38", "S -1.56 -1.50 1.38", "S 1.72 -1.64 -1.74", "S -1.72 -1.64 -1.74", "W -1.59 2.24 -0.09", "W 1.59 2.24 -0.09", "W 1.57 -3.46 -0.09", "W -1.57 -3.46 -0.09", "S 3.06 1.16 1.47", "S -3.06 1.16 1.47", "S -1.56 3.92 1.56", "S 1.56 3.92 1.56", "W 3.22 -0.69 -0.10", "W -3.22 -0.69 -0.10", "S 0.00 -4.39 -1.64", "S 0.00 -4.31 1.50"], "next_states_found": [{"higher_by_eV": {"HSE06": 0.11}, "net_spin_μB": 2, "structure": "One Al lies 0.21 Å along the normal and 0.40 Å sideways from a site of W, with 5 S at 2.30 (×3) and 2.33 (×2) Å and 4 W at 2.91 (×2) and 3.26 (×2) Å. A site of S is empty, and around it W–W is 3.23 Å, against 3.16 Å in the perfect sheet. The two sites are 2.40 Å apart."}]}, {"charge": 0, "method": "HSE06", "net_spin_μB": 1, "structure": "One Al lies 0.22 Å along the normal and 0.48 Å sideways from a site of W, with 5 S at 2.29 (×2), 2.32 (×2) and 2.36 Å and 4 W at 2.81 (×2) and 3.26 (×2) Å. A site of S is empty, and around it W–W is 3.17 Å, against 3.16 Å in the perfect sheet. The two sites are 2.40 Å apart.", "largest_moments_μB": ["W 0.18", "W 0.18", "W 0.15", "W 0.15"], "Bader_charges_e": ["Al +2.35"], "one_electron_levels_in_the_gap_eV": {"HSE06": ["0.16: up, filled, 59% on W, 36% on S, 5% on Al", "0.32: up, filled, 64% on W, 35% on S", "1.40: up, empty, 62% on W, 35% on S", "2.09: up, empty, 71% on W, 28% on S", "0.06: down, filled, 67% on W, 32% on S", "0.21: down, filled, 59% on W, 37% on S", "1.06: down, empty, 62% on W, 36% on S", "1.45: down, empty, 62% on W, 34% on S", "2.06: down, empty, 69% on W, 30% on S"], "r²SCAN+rVV10 with spin–orbit coupling": ["0.03: filled", "0.22: filled", "0.52: empty", "0.79: empty", "0.85: empty", "1.40 (×2): empty"]}, "nearest_atoms": ["Al 0.00 -1.15 -0.29", "S 0.00 1.00 -1.25", "S -1.56 -1.51 1.39", "S 1.56 -1.51 1.39", "S 1.71 -1.65 -1.73", "S -1.71 -1.65 -1.73", "W -1.59 2.18 -0.09", "W 1.59 2.18 -0.09", "W 1.58 -3.47 -0.08", "W -1.58 -3.47 -0.08", "S -3.08 1.15 1.48", "S 3.08 1.15 1.48", "S -1.55 3.89 1.55", "S 1.55 3.89 1.55", "W 3.22 -0.68 -0.10", "W -3.22 -0.68 -0.10", "S 0.00 -4.39 -1.63", "S 0.00 -4.32 1.50"], "next_states_found": [{"higher_by_eV": {"HSE06": 0.36}, "net_spin_μB": 3, "structure": "One Al lies 0.26 Å along the normal and 0.39 Å sideways from a site of W, with 5 S at 2.29 (×2), 2.34 (×2) and 2.36 Å and 4 W at 2.88 (×2) and 3.25 (×2) Å. A site of S is empty, and around it W–W is 3.20 Å, against 3.16 Å in the perfect sheet. The two sites are 2.40 Å apart."}]}, {"charge": -1, "method": "HSE06", "net_spin_μB": 0, "structure": "One Al lies 0.19 Å along the normal and 0.49 Å sideways from a site of W, with 5 S at 2.29 (×4) and 2.34 Å and 4 W at 2.81 (×2) and 3.27 (×2) Å. A site of S is empty, and around it W–W is 3.26 Å, against 3.16 Å in the perfect sheet. The two sites are 2.40 Å apart.", "Bader_charges_e": ["Al +2.36"], "one_electron_levels_in_the_gap_eV": {"HSE06": ["0.13: filled, 67% on W, 32% on S", "0.37: filled, 57% on W, 38% on S, 6% on Al", "0.59: filled, 63% on W, 36% on S", "1.64: empty, 61% on W, 36% on S", "2.19: empty, 70% on W, 29% on S"], "r²SCAN+rVV10 with spin–orbit coupling": ["0.17 (×2): filled", "0.44 (×2): filled", "1.01 (×2): empty", "1.52 (×2): empty"]}, "charge_correction_eV": 0.78, "nearest_atoms": ["Al 0.00 -1.16 -0.24", "S 0.00 0.98 -1.19", "S -1.57 -1.51 1.41", "S 1.57 -1.51 1.41", "S 1.69 -1.64 -1.71", "S -1.69 -1.64 -1.71", "W -1.63 2.13 -0.08", "W 1.63 2.13 -0.08", "W 1.60 -3.46 -0.07", "W -1.60 -3.46 -0.07", "S 3.12 1.15 1.50", "S -3.12 1.15 1.50", "S -1.56 3.87 1.55", "S 1.56 3.87 1.55", "W 3.22 -0.64 -0.10", "W -3.22 -0.64 -0.10", "S 0.00 -4.36 -1.60", "S 0.00 -4.30 1.51"], "next_states_found": [{"higher_by_eV": {"HSE06": 0.29}, "net_spin_μB": 2, "structure": "One Al lies 0.25 Å along the normal and 0.38 Å sideways from a site of W, with 5 S at 2.29 (×2), 2.32 and 2.34 (×2) Å and 4 W at 2.88, 2.90 and 3.25 (×2) Å. A site of S is empty, and around it W–W is 3.13 Å, against 3.16 Å in the perfect sheet. The two sites are 2.40 Å apart."}]}, {"charge": -2, "method": "HSE06", "net_spin_μB": 1, "structure": "One Al lies 0.23 Å along the normal and 0.36 Å sideways from a site of W, with 5 S at 2.29 (×2) and 2.32 (×3) Å and 4 W at 2.91 (×2) and 3.25 (×2) Å. A site of S is empty, and around it W–W is 3.17 Å, against 3.16 Å in the perfect sheet. The two sites are 2.40 Å apart.", "largest_moments_μB": ["W 0.23", "W 0.23", "S 0.12", "W 0.10", "W 0.10"], "Bader_charges_e": ["Al +2.36"], "one_electron_levels_in_the_gap_eV": {"HSE06": ["0.24: up, filled, 67% on W, 32% on S", "0.52: up, filled, 56% on W, 39% on S, 5% on Al", "0.75: up, filled, 62% on W, 37% on S", "1.11: up, filled, 62% on W, 35% on S", "2.34: up, empty, 72% on W, 28% on S", "0.40: down, filled, 64% on W, 34% on S", "0.61: down, filled, 60% on W, 36% on S", "0.85: down, filled, 62% on W, 36% on S", "1.99: down, empty, 64% on W, 33% on S"], "r²SCAN+rVV10 with spin–orbit coupling": ["0.09: filled", "0.22: filled", "0.30: filled", "0.41: filled", "0.59: filled", "0.66: filled", "0.90: filled", "1.34: empty", "1.69: empty"]}, "charge_correction_eV": 3.15, "nearest_atoms": ["Al 0.00 -1.09 -0.30", "S 0.00 0.96 -1.40", "S -1.54 -1.56 1.37", "S 1.54 -1.56 1.37", "S 1.70 -1.70 -1.72", "S -1.70 -1.70 -1.72", "W -1.59 2.06 -0.08", "W 1.59 2.06 -0.08", "W 1.60 -3.51 -0.08", "W -1.60 -3.51 -0.08", "S 3.10 1.09 1.48", "S -3.10 1.09 1.48", "S -1.54 3.80 1.54", "S 1.54 3.80 1.54", "W 3.22 -0.70 -0.10", "W -3.22 -0.70 -0.10", "S 0.00 -4.41 -1.61"]}], "lowest_neutral_shapes_of_the_search": [{"method": "r²SCAN+rVV10, roughly, in the small cell", "above_the_lowest_eV": 0.0, "net_spin_μB": 1, "structure": "One Al lies 0.20 Å along the normal and 0.49 Å sideways from a site of W, with 5 S at 2.29 (×2), 2.31 (×2) and 2.33 Å and 4 W at 2.80 (×2) and 3.26 (×2) Å. A site of S is empty, and around it W–W is 3.23 Å, against 3.17 Å in the perfect sheet. The two sites are 2.40 Å apart."}, {"method": "r²SCAN+rVV10, roughly, in the small cell", "above_the_lowest_eV": 1.18, "net_spin_μB": 1, "structure": "One S lies 1.36 Å from the sheet's middle plane, with 1 Al at 2.27 Å and 2 W at 2.58 Å. One Al lies 0.40 Å along the normal and 0.22 Å sideways from a site of W, with 5 S at 2.25, 2.27, 2.29 (×2) and 2.44 Å and 4 W at 3.06, 3.08, 3.22 and 3.25 Å. A site of S is empty, and around it W–W is 3.26 Å, against 3.17 Å in the perfect sheet. A site of S is empty, and around it W–W is 3.26 Å, against 3.17 Å in the perfect sheet."}], "run_times": ["r²SCAN+rVV10 single point in our DFT code (48 atoms): 13 s on 4 vCPUs (AMD EPYC).", "r²SCAN+rVV10 rough relaxations of the search, up to eight in turn, in our DFT code, 20 runs (47 atoms): 36 to 994 s each on 4 vCPUs (AMD EPYC 9755).", "relaxations with a learned potential, and not DFT (47 atoms): 6 s on one shared H100.", "relaxations with the learned potential PET-MAD, and not DFT (47 atoms): 106 s on 16 vCPUs (AMD EPYC).", "r²SCAN+rVV10 single point in our DFT code, 6 runs (107 to 108 atoms): 21 to 114 s each on 16 vCPUs (AMD EPYC, AMD EPYC 9755).", "r²SCAN+rVV10 relaxation in our DFT code, 11 runs (107 atoms): 62 to 309 s each on 16 vCPUs (AMD EPYC 9755, Intel Xeon 6975P-C).", "HSE06 single point in our DFT code (108 atoms): 15 s on one H200.", "HSE06 relaxation in our DFT code, 9 runs (107 atoms): 12 to 24 s each on one H100.", "HSE06 search for a lower electronic state in our DFT code, 4 runs (107 atoms): 31 to 50 s each on one H100.", "r²SCAN+rVV10 search for a lower electronic state in our DFT code, 4 runs (107 atoms): 303 to 537 s each on 16 vCPUs (AMD EPYC 9755).", "screened hybrid single point in our DFT code (108 atoms): 20 s on one H200.", "screened hybrid single point with a search for a lower electronic state in our DFT code, 4 runs (107 atoms): 45 to 79 s each on one H100.", "rev-vdW-DF2 single point in our DFT code (108 atoms): 19 s on 16 vCPUs (AMD EPYC).", "rev-vdW-DF2 relaxation with a search for a lower electronic state in our DFT code, 4 runs (107 atoms): 70 to 254 s each on 16 vCPUs (AMD EPYC 9755).", "r²SCAN+rVV10 spin–orbit single point in our DFT code (108 atoms): 9 s on one H200.", "r²SCAN+rVV10 spin–orbit single point with a search for a lower electronic state in our DFT code, 4 runs (107 atoms): 15 to 37 s each on one H100.", "r²SCAN+rVV10 single point in our DFT code (243 atoms): 12 s on one H100.", "r²SCAN+rVV10 relaxation in our DFT code, 4 runs (242 atoms): 16 to 26 s each on one H100."]}